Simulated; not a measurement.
{"formula": "Sc2PtZn", "space_group": "P4/mmm", "property": "plasma frequency and Fermi velocity", "method": {"name": "r²SCAN", "program": "The DFT code and BoltzTraP2 26.3.1", "known_error": "In our tests on 28 metals, its plasma frequencies missed the measured ones by 13% in the median and were mostly too high, most of all in the magnets Fe and FeSn, at 1.7 and 2.6 times the measured."}, "notes": ["BoltzTraP2 interpolated the bands from 272 irreducible k-points. The sums over the Fermi surface are at 300 K, without spin–orbit coupling. The plasma frequency is Drude's, unscreened. All electrons are taken to have one mean free path λ, which isn't calculated. Correlations that make electrons heavier are left out."], "structure": {"cell": {"a": 4.637, "c": 3.329}, "sites": [["Sc", "2e", 0, 0.5, 0.5], ["Pt", "1a", 0, 0, 0], ["Zn", "1c", 0.5, 0.5, 0]], "relaxed_in": "r²SCAN", "starting_structure": "a calculated one from the Open Quantum Materials Database"}, "values": {"plasma_frequency_eV": 4.7, "rms_fermi_velocity_1e5_m_per_s": 5.12, "resistivity_times_mean_free_path_1e-16_ohm_m2": 12.1, "lowest_plasma_frequency_eV": 4.36, "highest_plasma_frequency_eV": 5.32, "resistivity_times_mean_free_path_along_best_axis_1e-16_ohm_m2": 10.5, "resistivity_times_mean_free_path_along_worst_axis_1e-16_ohm_m2": 13.0}, "ground_state": {"method": "r²SCAN", "program": "dft", "energy_above_hull_meV_per_atom": 0, "magnetic_order": "none"}, "notes_on_the_results": {"notes": ["The plasma frequency is 4.36 eV in the ab plane and 5.32 along c, with a root mean square of 4.70. On their own k-mesh, these sums have 0.58 states per eV and atom at the Fermi level.", "The resistivity times λ is 13.0 × 10⁻¹⁶ Ω m² in the ab plane and 10.5 along c, with a harmonic mean of 12.1."]}, "run_times": {"this_property": ["r²SCAN single point with band energies, 3 runs (4 atoms, 588 k-points): from 9 s (bands at 272 k-points) to 11 s (bands at 320 k-points) on 4 vCPUs (AMD EPYC), summing to 30 s.", "BoltzTraP2, band interpolation and Boltzmann transport, 2 runs (4 atoms, 4 bands): 7 s (110 irreducible k-points) and 11 s (272 irreducible k-points) on 4 vCPUs (AMD EPYC).", "Together these used 3.2 vCPU-minutes."]}}